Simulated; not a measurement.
{"formula": "Hg2P3Cl", "space_group": "C2/c", "property": "self-trapping of a carrier as a small polaron", "of": {"carrier": "electron"}, "method": {"name": "r²SCAN supercell at one k-point, searched from several distortions in PBEsol, with the carrier's self-interaction avoided by taking its energy from an orbital of the distorted, neutral cell and its forces from a run with a twentieth of it", "program": "VASP 6.6.1, with our DFT code for the permittivities", "known_error": "In 34 cases in oxides and halides, of which only three were free holes, it agreed with measurement on whether a carrier traps itself."}, "notes": ["A starting distortion around a single atom was calculated for Hg, and for no other element.", "The values leave out spin–orbit coupling.", "The remaining notes are on the crystal's structure and ground state.", "The gap in r²SCAN is typically 20 to 30% too narrow, by our tests."], "values": {"trapping_energy_eV": 0.0}, "structure": {"cell": {"a": 7.902, "b": 8.888, "c": 7.697, "beta": 97.99}, "sites": [["Hg", "8f", 0.2238, 0.1352, 0.1673], ["P", "4e", 0, 0.306, 0.25], ["P", "8f", 0.117, 0.4426, 0.4736], ["Cl", "4e", 0, 0.8722, 0.25]], "relaxed_in": "r²SCAN", "starting_structure": "a calculated one from the Materials Project"}, "ground_state": {"method": "r²SCAN", "program": "our DFT code", "energy_above_hull_meV_per_atom": 0, "magnetic_order": "none"}, "notes_on_the_results": {"notes": ["The supercell has 48 atoms, and its images lie 10.2 Å apart. In that cell, at one mean-value k-point, away from Γ, VASP relaxed three starting distortions with PBEsol, in which none bound the electron, and then the likeliest of them with r²SCAN. In r²SCAN, at that k-point, the undistorted cell's lowest empty orbital is 58% on P, 34% on Hg and 9% on Cl, counting only what lies within spheres about the atoms, which would miss much of it if it is s-like.", "No self-trapped electron was found. From the likeliest starting structure it spread too far to count as localised in both functionals, even when the forces that it exerts on the atoms were artificially increased. So the trapping energy is given as 0. A large polaron, wider than the cell, isn't ruled out."]}, "run_times": {"this_property": ["Our DFT code, r²SCAN single point (12 atoms, 36 k-points): 8 s on 4 vCPUs (AMD EPYC).", "Our DFT code, r²SCAN single point (12 atoms, 192 k-points): 7 s on 16 vCPUs (AMD EPYC).", "Our DFT code, r²SCAN DFPT Γ-point phonons, permittivity and Born charges with their ground state (12 atoms, 60 k-points, further k-points of its own for the field's response): 69 s on 16 vCPUs (Intel Xeon)."]}}